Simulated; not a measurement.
{"formula": "YCuS2", "space_group": "P2_12_12_1", "property": "surface energy and band edges", "of": {"face": "(0 0 1)", "termination": "S, with YCu at 1.34 Å beneath it as cut"}, "method": {"name": "r²SCAN on a slab, with HSE06 for the band edges that are marked so", "program": "dft", "known_error": "In our tests on ten faces, ionisation energies were on average 0.4 eV off in HSE06 and 0.8 in r²SCAN, and up to 1.1 and 1.7 too low (MgO), and seven faces' affinities 0.3 and 0.4 eV off on average, and up to 0.9 and 1.2; the surface energy is untested."}, "notes": ["The cut breaks 7.8 Cu–S (2.38 Å) and 7.8 Y–S (2.72 Å) bonds per nm², for the two new faces together.", "The slab is bare and stoichiometric. A learned potential (PET-OMat) chose its cut and starting positions, from which r²SCAN relaxed it, with its middle held. A reconstruction may have been missed.", "The remaining notes are on the crystal's structure and ground state.", "r²SCAN puts Cu's and Ag's filled d levels too high, so such a compound's gap is typically 0.6 to 1.1 eV too narrow, and can close."], "caution": "The crystal's structure or ground state is in some doubt; see the notes after the results.", "structure": {"cell": {"a": 4.21, "b": 6.059, "c": 12.557}, "sites": [["Y", "4a", 0.2272, 0.1862, 0.1233], ["Cu", "4a", 0.008, 0.3111, 0.6287], ["S", "4a", 0.2266, 0.1127, 0.7767], ["S", "4a", 0.2331, 0.5241, 0.9804]], "relaxed_in": "r²SCAN", "starting_structure": "a calculated one from the Materials Cloud three-dimensional crystals database, as copied in the data set Massive Atomic Diversity", "slab": {"atoms": 32, "thickness_A": 25.1, "surface_cell": {"a": 4.21, "b": 6.06, "gamma": 90.0}}}, "values": {"surface_energy_J_per_m2": 0.61, "ionisation_energy_eV": 5.66, "electron_affinity_eV": 4.32, "ionisation_energy_hse06_eV": 6.29, "electron_affinity_hse06_eV": 4.19, "gap_at_face_eV": 1.34, "tensile_surface_stress_averaged_over_directions_N_per_m": 1.1, "outer_atoms_move_out_from_slab_middle_A": {"S": 0.02}}, "ground_state": {"method": "r²SCAN", "program": "dft", "energy_above_hull_meV_per_atom": 52, "magnetic_order": "none"}, "notes_on_the_results": {"notes": ["Another cut of this face gives 0.6 J/m².", "The remaining notes are on the crystal's structure and ground state.", "The crystal lies 52 meV per atom above another structure of this formula, one from the Materials Project in space group Pnma."]}, "run_times": {"this_property": ["The learned potential PET-OMat, first guess at the structure, which DFT may not use (16 atoms): 8 s on 4 vCPUs (AMD EPYC).", "The learned potential PET-OMat, screening and relaxations of candidate slabs, 3 runs (at most 128 atoms): from 42 s (1 face) to 9.6 min (13 faces) on 16 vCPUs (AMD EPYC), summing to 12 min.", "r²SCAN relaxation in a fixed cell, 8 runs (cell with vacuum): from 10 s (16 atoms, 12 k-points, 5 steps) to 52 s (48 atoms, 8 k-points, 7 steps) on 16 vCPUs (AMD EPYC), summing to 3.7 min.", "r²SCAN single point, 9 runs: from 11 s (16 atoms, 6 k-points, cell with vacuum) to 43 s (32 atoms, 8 k-points, cell with vacuum) on 4 vCPUs (AMD EPYC), summing to 3.4 min.", "r²SCAN single point, 6 runs (cell with vacuum): from 14 s (32 atoms, 20 k-points) to 36 s (48 atoms, 21 k-points) on 16 vCPUs (AMD EPYC), summing to 2.2 min.", "r²SCAN single point with band energies, 4 runs (cell with vacuum): from 37 s (32 atoms, 20 k-points, bands at 26 k-points) to 86 s (48 atoms, 21 k-points, bands at 21 k-points) on 16 vCPUs (AMD EPYC), summing to 4.0 min.", "r²SCAN single point with band energies, 2 runs (16 atoms, bands at 1 k-point): 15 s (30 k-points) and 19 s (64 k-points) on 4 vCPUs (AMD EPYC).", "HSE06 single point with band energies (16 atoms, 64 k-points, bands at 2 k-points): 52 s on 16 vCPUs (AMD EPYC).", "HSE06 single point, 4 runs (cell with vacuum): from 16 s (16 atoms, 6 k-points) to 2.0 min (32 atoms, 8 k-points) on 16 vCPUs (AMD EPYC), summing to 3.2 min.", "Together these used 7.2 vCPU-hours.", "These runs were for 4 cuts of its faces together."]}}